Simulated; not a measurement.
{"formula": "IrAsP", "space_group": "P2_1/c", "property": "band gap", "method": {"name": "HSE06, without phonons or spin–orbit coupling, but for the values that name the coupling", "program": "dft", "known_error": "In our tests on nine compounds of Pd, Pt or Ir without moments, none an oxide, fluoride or chloride, HSE06 missed the measured gap by 0.3 eV on average, either way."}, "notes": ["In our tests on eight semiconductors of Ru or Ir, HSE06's gaps were 0.3 eV wider than measured on average, and r²SCAN's were the nearer in six.", "The change that spin–orbit coupling makes to the gap is from HSE06 made self-consistent with it.", "Coordinates of k are in the reciprocal axes of the conventional cell.", "The remaining notes are on the crystal's structure and ground state.", "The crystal lies 77 meV per atom above another structure of this formula, one from Alexandria in space group P2_1/c too but with its atoms arranged differently."], "values": {"band_gap_eV": 0.86, "gap_type": "indirect", "valence_top_at": "zone-boundary point k = (0.5, 0, 0)", "conduction_bottom_at": "Γ", "least_direct_gap_eV": 1.62, "least_direct_gap_at": "zone-boundary point k = (0.5, 0, 0)", "band_gap_with_spin_orbit_eV": 0.85, "least_direct_gap_with_spin_orbit_eV": 1.61}, "structure": {"cell": {"a": 5.921, "b": 5.953, "c": 6.042, "beta": 112.52}, "sites": [["Ir", "4e", 0.2382, 0.0077, 0.2115], ["As", "4e", 0.1676, 0.6247, 0.31], ["P", "4e", 0.3464, 0.1236, 0.6225]], "relaxed_in": "r²SCAN", "starting_structure": "a calculated one from the Open Quantum Materials Database"}, "ground_state": {"method": "r²SCAN", "program": "dft", "energy_above_hull_meV_per_atom": 77, "band_gap_eV": 0.41, "band_gap_with_spin_orbit_eV": 0.4, "magnetic_order": "none"}, "run_times": {"this_property": ["HSE06 single point with band energies, 2 runs (12 atoms): 11 s (3×3×3 k-mesh, bands at 1 k-point) and 29 s (80 k-points, bands at 7 k-points) on 16 vCPUs.", "HSE06+SOC single point with band energies (12 atoms, 3×3×3 k-mesh, bands at 1 k-point): 56 s on 16 vCPUs (AMD EPYC).", "Together these used 26 vCPU-minutes."]}}